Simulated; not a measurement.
{"formula": "MnRh6Ir", "space_group": "P4/mmm", "property": "band gap", "method": {"name": "HSE06, without phonons or spin–orbit coupling", "program": "dft", "known_error": "In our tests HSE06 closed several narrow gaps, of up to 0.3 eV, and an optical one of 0.75 eV. A zero can also be false where the real crystal has a lower symmetry."}, "notes": ["The remaining notes are on the crystal's structure and ground state.", "r²SCAN can give a metal moments that are too large, or that the real one lacks, and can choose the wrong order."], "values": {"band_gap_eV": 0.0}, "structure": {"cell": {"a": 5.379, "c": 3.814}, "sites": [["Mn", "1a", 0, 0, 0], ["Rh", "2f", 0, 0.5, 0], ["Rh", "4k", 0.2517, 0.2517, 0.5], ["Ir", "1c", 0.5, 0.5, 0]], "relaxed_in": "r²SCAN", "starting_structure": "a calculated one from the Alexandria database"}, "ground_state": {"method": "r²SCAN", "program": "dft", "energy_above_hull_meV_per_atom": 10, "band_gap_eV": 0.0, "band_gap_with_spin_orbit_eV": 0.0, "magnetic_order": "antiferromagnetic"}, "run_times": {"this_property": ["HSE06 single point with band energies (16 atoms, 64 k-points, bands at 8 k-points, spin-polarised): 2.1 min on 16 vCPUs (AMD EPYC).", "HSE06 single point (16 atoms, 64 k-points, spin-polarised): 94 s on 16 vCPUs (AMD EPYC).", "Together these used 59 vCPU-minutes."]}}